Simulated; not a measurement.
{"formula": "BaSrIn2Ge2", "space_group": "P-3m1", "property": "Bader charges", "method": {"name": "r²SCAN, with Bader's analysis of the density", "program": "our DFT code", "known_error": "In our tests on over 100 crystals, our DFT code's and VASP's mean charges of an element differed by 0.01 e in the median, and by about 0.3 e at most, in perchlorates, where our DFT code's match a calculation with all the electrons."}, "notes": ["A Bader charge is not an oxidation state: in a salt it's usually smaller, and in an alloy it also counts how the atoms share the space.", "Our own script averages the atoms' charges, and gives any maximum of the density on a bond between two like atoms of a non-metal or metalloid to those atoms.", "Electrons between the atoms, as in an electride, count as an atom's unless the density has a maximum there."], "structure": {"cell": {"a": 4.539, "c": 10.147}, "sites": [["Ba", "1a", 0, 0, 0], ["Sr", "1b", 0, 0, 0.5], ["In", "2d", "1/3", "2/3", 0.2341], ["Ge", "2d", "1/3", "2/3", 0.7009]], "relaxed_in": "r²SCAN", "starting_structure": "a calculated one from the Alexandria database"}, "values": {"mean_charges_e": {"Ba": 1.19, "Sr": 1.39, "In": -0.24, "Ge": -1.05}, "mean_basin_volumes_Å3": {"Ba": 30.7, "Sr": 20.9, "In": 31.2, "Ge": 33.5}}, "ground_state": {"method": "r²SCAN", "program": "our DFT code", "energy_above_hull_meV_per_atom": 41, "magnetic_order": "none"}, "run_times": {"this_property": ["Our DFT code, r²SCAN single point with Bader charges (6 atoms, 605 k-points): 15 s on 4 vCPUs (AMD EPYC)."]}}